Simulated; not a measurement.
{"capacitor": "A film of polar (Pca2₁) HfO₂ (001), 8 cation planes thick, at the polar bulk's lattice, between W(110) electrodes, with 1 O removed for each outermost cation at the top face", "model": "It's a periodic stack at 0 K, which starts as one domain with abrupt, coherent interfaces, though the search may move their outermost anions. One slab of the electrode joins the film's top to the next image's bottom, which shorts the capacitor. The cell's area is 78.5 Å², each plane has 6 of the film's cations, and the electrodes are strained onto it. Unless a change is named, the film starts stoichiometric, with each face ending in half of a plane of O, one for each outermost cation. Polarisation is counted from the cubic fluorite's, with every O kept between its two planes of cations.", "method": "Plane-wave PAW DFT in VASP 6.6.1 at 520 eV, with 2 irreducible k-points, Gaussian smearing of 0.15 eV and no spin. For each face the learned potential PET-MAD proposed structures, from a basin-hopping search of the registry and the outermost atoms' places, at one orientation of the electrode. Where it found several low ones, they were ranked by three DFT steps each, in a film of 6 cation planes whose middle was held as in the bulk. The whole stack's atoms and its third cell vector were then relaxed in r²SCAN+rVV10, with PET-MAD proposing the steps. Every other method is a single point on that structure. A barrier is the distance from the Fermi level to the film's band edge, extrapolated to its outermost cations along the straight line of the electrostatic potential at its middle's atoms, whose slope is the field. In a polar (001) fluorite that line is fitted with a tail from each face, which falls to 31% a plane, so its field is the one that the middle would have without the faces' distortions. r²SCAN+rVV10's edges are those of a crystal that repeats the film's middle, on a Γ-centred mesh and without spin–orbit coupling. Each other method's edges are those, moved by its difference from r²SCAN+rVV10 in the bulk. r²SCAN+rVV10, PBEsol, LDA and RPBE, whose gaps are too small, are each self-consistent in the whole stack, as is TASK, whose gap is wider. The values with HSE06's edges keep r²SCAN+rVV10's potential and Fermi level in the stack. The polarisation is the Berry phase of the crystal that repeats the middle, and the displacement field adds the electrons' response to the film's field, by PBEsol's optical permittivity. A layer's offset is null where it lacks a fifth or more of the bulk's anions. A contact is a pair within 1.2 times the sum of its covalent radii, and isn't a bond where anions lie between two metals.", "known_errors": "These ideal interfaces miss our marks against measured ones, which are rough, oxidised and full of defects. Our 52 barriers with HSE06's edges are a mean of 0.6 eV (28%) off, counting three that we couldn't calculate as wholly wrong, and their changes between electrodes 0.47 eV (94%), with 71% of signs right. In GaN the Fermi level always came out too near the valence band, by up to 1.2 eV. In our own tests, HSE06 in the whole stack differed from its edges alone by a mean of 0.15 eV, and by up to 0.7 (25%). An electrode twice as thick moved two stacks' barriers by up to 0.07 eV (3%), and Quantum ESPRESSO matched VASP's PBEsol barriers to a mean of 0.01 eV (under 1%). The barriers' changes on switching also miss our mark. Eight are a mean of 0.7 eV (130%) from measured ones, which is worse than guessing no change. SrRuO₃'s screening length on BaTiO₃ is 2.1 and 3.4 times two measured ones. An electrode twice as thick moved two stacks' changes by 0.05 eV (14 and 10%). The four built-in voltages that we checked against measurements were a mean of 1.3 V (about 190%) off, and two had the wrong sign. These energies have no measured values to be checked against. Faces of nearly the same energy can have very different barriers, and the search can miss a lower one. Between HfO₂, Hf₀.₅Zr₀.₅O₂ and ZrO₂ on one electrode, beyond the usual shift between those films, 30% of the barriers differed by over 0.25 eV (14% of their mean), and the worst by 2.5 eV, which can reverse the change on switching. So such a difference may come from the face that was found, and not from the film or electrode.", "numerical_checks": {"polarised_upwards": "The relaxation took 16 DFT points, and left a largest force of 0.030 eV/Å. With the faces' tails fitted, r²SCAN+rVV10's voltage across the film, as the top's barrier less the bottom's, is -0.95 V, where a plain line gives -0.99. A single point with spin ended with no moment over 0.05 µB. A finer k-mesh moves PBEsol's barriers by up to 0.018 eV (0.4% of its gap), and the voltage across the film from -0.798 to -0.817 V (by 2%).", "polarised_downwards": "The relaxation took 17 DFT points, and left a largest force of 0.025 eV/Å. With the faces' tails fitted, r²SCAN+rVV10's voltage across the film, as the top's barrier less the bottom's, is -0.65 V, where a plain line gives -0.46. A single point with spin, repeated with a tighter tolerance as it hadn't settled, ended with no moment over 0.05 µB. A finer k-mesh moves PBEsol's barriers by up to 0.018 eV (0.4% of its gap), and the voltage across the film from -0.614 to -0.599 V (by 2%)."}, "the_film's_bulk": {"lattice": "stress-free", "atoms_in_its_cell": 12, "that_cell's_r²SCAN+rVV10_edges_A": [5.221, 5.012, 5.035], "angles_deg": [90.0, 90.0, 90.0], "gaps_eV": {"r²SCAN+rVV10": 4.95, "PBEsol": 4.36, "LDA": 4.28, "RPBE": 4.54, "TASK": 5.82, "HSE06": 6.12}, "the_polar_phase's_r²SCAN+rVV10_polarisation_across_the_film_uC_per_cm2": 54.8, "its_PBEsol_optical_permittivity": 5.0}, "the_electrodes": {"crystal": "bcc W", "face": "W(110)", "r²SCAN+rVV10_bulk_a_b_c_A": [3.153, 3.153, 3.153], "principal_strains_to_fit_the_film_percent": [1.7, -0.1], "atomic_planes": 5, "atoms_in_its_first_plane": {"W": 11}}, "on_switching": {"about": "Each polarity has its own lowest interfaces, so these include any change in their bonding or registry, which a real electrode may not follow. The effective screening length is ε₀ times the barrier's change over the displacement field's, and is negative where that bonding outweighs the imperfect screening.", "the_bottom_electrode": {"electron_barrier_with_the_polarisation_pointing_away_less_towards_it_eV": {"r²SCAN+rVV10": -0.74, "PBEsol": -0.68, "LDA": -0.67, "RPBE": -0.69, "TASK": -0.81, "the_methods_agree_in_sign": "yes", "PBEsol_on_a_finer_k-mesh": -0.66}, "r²SCAN+rVV10_effective_screening_length_A": -0.062}, "the_top_electrode": {"electron_barrier_with_the_polarisation_pointing_away_less_towards_it_eV": {"r²SCAN+rVV10": 1.03, "PBEsol": 0.86, "LDA": 0.83, "RPBE": 0.92, "TASK": 1.23, "the_methods_agree_in_sign": "yes", "PBEsol_on_a_finer_k-mesh": 0.88}, "r²SCAN+rVV10_effective_screening_length_A": 0.087}, "built-in_voltage_as_the_top's_electron_barrier_less_the_bottom's_interpolated_to_no_displacement_field_V": {"r²SCAN+rVV10": -0.83, "PBEsol": -0.72, "LDA": -0.71, "RPBE": -0.76, "TASK": -0.96, "the_methods_agree_in_sign": "yes"}, "mean_of_the_two_electron_barriers_upwards_less_downwards_eV": {"r²SCAN+rVV10": -0.89, "PBEsol": -0.77, "LDA": -0.75, "RPBE": -0.8, "TASK": -1.02, "the_methods_agree_in_sign": "yes"}, "energy_polarised_upwards_less_downwards_J_per_m2": {"r²SCAN+rVV10": 0.59, "PBEsol": 0.49, "LDA": 0.47, "RPBE": 0.57, "the_methods_agree_in_sign": "yes", "PBEsol_on_a_finer_k-mesh": 0.5}, "r²SCAN+rVV10_voltage_on_the_top_electrode_that_would_make_both_equally_stable_to_first_order_V": -0.56}, "what_the_change_does": {"about": "These are against the same capacitor with no change. The changed face was searched afresh, so they include any change in its reconstruction or registry, which can outweigh a small change's own effect. The O goes to O₂ at 0 K, with no zero-point energy or correction of the molecule's binding.", "without_the_change": "It stays polar, with 107% of the bulk's polarisation across its middle.", "polarised_upwards": {"outcome": "It stays polar, with 84% of the bulk's polarisation across its middle.", "shift_of_the_top's_electron_barrier_eV": {"r²SCAN+rVV10": -1.68, "PBEsol": -1.47, "LDA": -1.43, "RPBE": -1.53, "TASK": -1.92, "the_methods_agree_in_sign": "yes"}, "energy_of_the_change_eV_for_each_atom_removed": {"r²SCAN+rVV10": 4.98, "PBEsol": 4.63, "LDA": 5.09, "RPBE": 4.08, "the_methods_agree_in_sign": "yes", "PBEsol_on_a_finer_k-mesh": 4.64}}, "polarised_downwards": {"outcome": "It stays polar, with 109% of the bulk's polarisation across its middle.", "shift_of_the_top's_electron_barrier_eV": {"r²SCAN+rVV10": -0.16, "PBEsol": -0.16, "LDA": -0.15, "RPBE": -0.15, "TASK": -0.18, "the_methods_agree_in_sign": "yes"}, "energy_of_the_change_eV_for_each_atom_removed": {"r²SCAN+rVV10": 4.5, "PBEsol": 4.23, "LDA": 4.71, "RPBE": 3.62, "the_methods_agree_in_sign": "yes", "PBEsol_on_a_finer_k-mesh": 4.23}}}, "polarised_upwards": {"outcome": "It stays polar, with 84% of the bulk's polarisation across its middle.", "between_the_outermost_cation_planes_A": 17.46, "barriers_at_the_bottom_and_top_eV": {"HSE06's edges on r²SCAN+rVV10's line-up": {"for_electrons": [2.06, 1.11], "for_holes": [4.03, 4.98]}, "r²SCAN+rVV10": {"for_electrons": [1.64, 0.69], "for_holes": [3.28, 4.23]}, "PBEsol": {"for_electrons": [1.39, 0.59], "for_holes": [2.95, 3.74]}, "LDA": {"for_electrons": [1.31, 0.53], "for_holes": [2.94, 3.72]}, "RPBE": {"for_electrons": [1.51, 0.66], "for_holes": [3.0, 3.85]}, "TASK": {"for_electrons": [2.07, 0.94], "for_holes": [3.72, 4.85]}, "PBEsol_on_a_finer_k-mesh": {"for_electrons": [1.41, 0.59], "for_holes": [2.93, 3.75]}}, "upward_field_in_the_film_MV_per_cm": {"r²SCAN+rVV10": -5.4, "PBEsol": -4.6, "LDA": -4.5, "RPBE": -4.9, "TASK": -6.5}, "r²SCAN+rVV10_in_the_middle": {"upward_polarisation_of_its_structure_at_no_field_uC_per_cm2": 46.1, "upward_displacement_field_uC_per_cm2": 43.7, "strain_across_the_film_percent": 0.3}, "r²SCAN+rVV10_cation_planes_from_the_bottom": {"height_A": [0.0, 2.49, 5.02, 7.54, 10.07, 12.59, 15.14, 17.46], "cations'_offset_above_their_layer's_anions_A": [null, 0.23, 0.25, 0.25, 0.25, 0.24, 0.23, null], "that_offset_in_the_bulk_A": [0.29, 0.29, 0.29, 0.29, 0.29, 0.29, 0.29, 0.29], "states_at_the_Fermi_level_per_eV_and_cation": [0.12, 0.0075, 0.00043, 5.3e-05, 0.0003, 0.0045, 0.05, 0.41], "nearest_phase_of_each_pair_of_neighbouring_layers": ["polar upwards", "polar upwards", "polar upwards", "polar upwards", "polar upwards", "polar upwards", "polar upwards, but distorted"], "cations'_mean_Bader_charge_e": [2.42, 2.66, 2.66, 2.66, 2.66, 2.65, 2.63, 1.87]}, "r²SCAN+rVV10_interfaces": {"bottom": {"outermost_cations_to_the_electrode's_first_plane_A": 2.75, "that_plane's_buckling_A": 0.25, "outermost_non-metals'_heights_beyond_those_cations_A": {"O": [1.06, 1.13, 1.16, 1.3, 1.32, 1.44]}, "contacts_from_the_film_to_the_electrode": [{"pair": "O–W", "per_nm2": 19.1, "shortest_and_mean_A": [2.08, 2.19]}, {"pair": "Hf–W", "per_nm2": 29.3, "shortest_and_mean_A": [2.9, 3.42]}], "Bader_charge_of_the_electrode's_nearer_half_e_per_nm2": 2.92, "outermost_non-metals'_mean_Bader_charges_e": {"O": -1.26}, "search": "PET-MAD relaxed 192 structures, and DFT tried 4. In J/m² over the chosen one they had 0.00, 0.03, 0.07, 0.11 in r²SCAN+rVV10, roughly, and 0.00, 0.03, 0.05, 0.09 on PET-MAD."}, "top": {"outermost_cations_to_the_electrode's_first_plane_A": 2.4, "that_plane's_buckling_A": 0.3, "contacts_from_the_film_to_the_electrode": [{"pair": "Hf–W", "per_nm2": 31.8, "shortest_and_mean_A": [2.67, 3.18]}], "the_film_is_reconstructed_here": "Its atoms under the outermost cations lie up to 0.7 Å from the bulk's sites.", "Bader_charge_of_the_electrode's_nearer_half_e_per_nm2": -5.11, "search": "Of 192 structures relaxed on PET-MAD, no other was distinct and low enough to try in DFT."}}, "r²SCAN+rVV10_structure": {"formula": "O90Hf48W55", "cell_A": [[5.221, 0.0, 0.0], [0.0, 15.035, 0.0], [1.81, 6.974, 31.453]], "only_these_atoms_are_printed": "those from 0.7 Å inside the outermost cations' planes to 3.7 Å outside", "atoms_x_y_z_A": "W 0.58 14.50 -2.88; W 3.33 13.02 -2.87; W 2.05 6.24 -2.85; W 3.81 10.47 -2.81; W 4.86 4.93 -2.80; W 2.37 3.41 -2.71; W 1.46 9.10 -2.70; W 0.91 11.73 -2.69; W 2.92 0.72 -2.67; W 5.18 2.03 -2.65; W 4.34 7.54 -2.64; O 1.31 4.86 -1.44; O 4.08 3.61 -1.32; O 3.27 9.10 -1.30; O 0.62 13.30 -1.16; O 3.19 14.20 -1.13; O 0.52 8.26 -1.06; Hf 4.96 14.89 -0.06; Hf 2.36 7.58 -0.04; Hf 2.33 12.59 -0.02; Hf 4.98 9.95 -0.01; Hf 2.50 2.47 0.03; Hf 5.03 4.95 0.10; O 0.75 1.54 0.65; Hf 2.27 0.06 17.41; Hf 5.09 7.30 17.44; Hf 2.20 4.95 17.46; Hf 2.45 10.19 17.46; Hf 5.01 12.42 17.49; Hf 4.68 2.56 17.50; W 5.21 5.06 19.71; W 1.37 11.88 19.80; W 4.23 10.53 19.80; W 2.94 3.62 19.82; W 2.26 6.50 19.83; W 0.89 14.60 19.85; W 3.40 0.91 19.86; W 3.71 13.27 19.87; W 0.61 2.25 19.90; W 1.78 9.19 19.97; W 4.58 7.84 20.01"}}, "polarised_downwards": {"outcome": "It stays polar, with 109% of the bulk's polarisation across its middle.", "between_the_outermost_cation_planes_A": 17.48, "barriers_at_the_bottom_and_top_eV": {"HSE06's edges on r²SCAN+rVV10's line-up": {"for_electrons": [2.8, 2.14], "for_holes": [3.37, 4.03]}, "r²SCAN+rVV10": {"for_electrons": [2.38, 1.72], "for_holes": [2.63, 3.28]}, "PBEsol": {"for_electrons": [2.06, 1.45], "for_holes": [2.36, 2.97]}, "LDA": {"for_electrons": [1.99, 1.37], "for_holes": [2.35, 2.97]}, "RPBE": {"for_electrons": [2.2, 1.58], "for_holes": [2.4, 3.02]}, "TASK": {"for_electrons": [2.89, 2.17], "for_holes": [2.99, 3.7]}, "PBEsol_on_a_finer_k-mesh": {"for_electrons": [2.07, 1.47], "for_holes": [2.35, 2.95]}}, "upward_field_in_the_film_MV_per_cm": {"r²SCAN+rVV10": -3.7, "PBEsol": -3.5, "LDA": -3.5, "RPBE": -3.6, "TASK": -4.1}, "r²SCAN+rVV10_in_the_middle": {"upward_polarisation_of_its_structure_at_no_field_uC_per_cm2": -59.9, "upward_displacement_field_uC_per_cm2": -61.6, "strain_across_the_film_percent": -0.3}, "r²SCAN+rVV10_cation_planes_from_the_bottom": {"height_A": [0.0, 2.48, 4.98, 7.48, 10.0, 12.51, 15.03, 17.48], "cations'_offset_above_their_layer's_anions_A": [null, -0.32, -0.32, -0.31, -0.31, -0.31, -0.3, null], "that_offset_in_the_bulk_A": [-0.29, -0.29, -0.29, -0.29, -0.29, -0.29, -0.29, -0.29], "states_at_the_Fermi_level_per_eV_and_cation": [0.22, 0.0084, 0.00061, 5.6e-05, 9.2e-05, 0.0012, 0.015, 0.38], "cations'_mean_Bader_charge_e": [2.28, 2.65, 2.66, 2.65, 2.65, 2.65, 2.65, 2.14]}, "r²SCAN+rVV10_interfaces": {"bottom": {"outermost_cations_to_the_electrode's_first_plane_A": 2.54, "that_plane's_buckling_A": 0.35, "outermost_non-metals'_heights_beyond_those_cations_A": {"O": [0.27, 0.31, 0.41, 0.45, 0.5, 0.85]}, "contacts_from_the_film_to_the_electrode": [{"pair": "O–W", "per_nm2": 8.9, "shortest_and_mean_A": [2.03, 2.11]}, {"pair": "Hf–W", "per_nm2": 30.6, "shortest_and_mean_A": [2.82, 3.27]}], "Bader_charge_of_the_electrode's_nearer_half_e_per_nm2": -0.23, "outermost_non-metals'_mean_Bader_charges_e": {"O": -1.26}, "search": "PET-MAD relaxed 192 structures, and DFT tried 4. In J/m² over the chosen one they had 0.00, 0.09, 0.09, 0.14 in r²SCAN+rVV10, roughly, and 0.00, 0.10, 0.14, 0.21 on PET-MAD."}, "top": {"outermost_cations_to_the_electrode's_first_plane_A": 2.59, "that_plane's_buckling_A": 0.15, "contacts_from_the_film_to_the_electrode": [{"pair": "Hf–W", "per_nm2": 30.6, "shortest_and_mean_A": [2.74, 3.32]}], "Bader_charge_of_the_electrode's_nearer_half_e_per_nm2": -3.77, "search": "Of 192 structures relaxed on PET-MAD, no other was distinct and low enough to try in DFT."}}, "r²SCAN+rVV10_structure": {"formula": "Hf48O90W55", "cell_A": [[5.221, 0.0, 0.0], [0.0, 15.035, 0.0], [-0.913, 6.554, 31.444]], "only_these_atoms_are_printed": "those from 0.7 Å inside the outermost cations' planes to 3.7 Å outside", "atoms_x_y_z_A": "W 5.14 1.86 -2.73; W 2.82 0.53 -2.71; W 1.76 5.98 -2.59; W 3.88 10.08 -2.57; W 0.97 11.44 -2.57; W 4.08 7.33 -2.56; W 1.35 8.69 -2.56; W 2.21 3.20 -2.47; W 4.68 4.64 -2.42; W 0.53 14.26 -2.40; W 3.28 12.77 -2.38; O 3.91 8.70 -0.85; O 1.28 8.81 -0.50; O 2.07 3.19 -0.45; O 4.62 4.30 -0.41; O 0.68 14.25 -0.31; O 3.31 13.02 -0.27; Hf 2.61 10.21 -0.06; Hf 0.08 7.32 -0.02; Hf 0.03 12.36 0.00; Hf 0.16 2.47 0.02; Hf 2.72 5.05 0.02; Hf 2.64 14.90 0.04; O 4.63 8.41 16.79; O 4.74 3.33 16.86; O 2.12 4.11 16.89; Hf 0.40 14.95 17.43; Hf 3.01 2.41 17.44; Hf 2.94 7.46 17.48; Hf 2.98 12.37 17.49; Hf 0.30 10.06 17.50; Hf 0.37 5.04 17.51; W 0.96 12.53 20.00; W 3.89 11.13 20.01; W 2.33 4.36 20.02; W 5.17 2.97 20.05; W 1.56 9.76 20.05; W 1.84 7.05 20.07; W 4.36 8.41 20.08; W 3.28 13.94 20.08; W 4.68 5.72 20.09; W 2.80 1.63 20.11; W 0.47 0.23 20.16"}}, "run_times": ["r²SCAN+rVV10 relaxation of the film's bulk crystal in VASP (12 atoms): 678 s on 32 vCPUs (AMD EPYC).", "r²SCAN+rVV10, PBEsol, LDA, RPBE, TASK band edges of the film's bulk crystal in VASP (12 atoms): 100 s on 32 vCPUs (AMD EPYC).", "HSE06 band edges of the film's bulk crystal in VASP (12 atoms): 1,671 s on 32 vCPUs (AMD EPYC).", "r²SCAN+rVV10 Berry phases and PBEsol optical permittivity of the film's bulk crystal in VASP (12 atoms): 1,045 s on 32 vCPUs (AMD EPYC).", "r²SCAN+rVV10 relaxation of an electrode's bulk crystal in VASP (2 atoms): 181 s on 16 vCPUs (AMD EPYC).", "r²SCAN+rVV10 relaxation and single points of a molecule in VASP (2 atoms): 313 s on 16 vCPUs (AMD EPYC).", "search for an interface's structure with the learned potential PET-MAD, 4 runs (121 to 127 atoms): 443 to 821 s each on 32 vCPUs (AMD EPYC, Intel Xeon).", "first relaxation of a capacitor with the learned potential PET-MAD, 10 runs (163 to 199 atoms): 16 to 66 s each on 8 vCPUs (AMD EPYC, Intel Xeon).", "r²SCAN+rVV10 relaxation of a capacitor in VASP, with steps from PET-MAD, 13 runs (163 to 199 atoms): 1,490 to 7,351 s each on 32 vCPUs (AMD EPYC, Intel Xeon).", "r²SCAN+rVV10 single point of a capacitor in VASP, with Bader charges by critic2, 3 runs (193 to 199 atoms): 936 to 2,577 s each on 32 vCPUs (AMD EPYC).", "PBEsol, LDA, RPBE single points of a capacitor in VASP, 3 runs (193 to 199 atoms): 1,199 to 1,994 s each on 32 vCPUs (AMD EPYC, Intel Xeon).", "PBEsol single point of a capacitor in VASP, 3 runs (193 to 199 atoms): 1,339 to 2,013 s each on 32 vCPUs (AMD EPYC).", "r²SCAN+rVV10 single point of a capacitor with spin in VASP, 3 runs (193 to 199 atoms): 3,605 to 8,568 s each on 32 vCPUs (AMD EPYC).", "TASK single point of a capacitor in VASP, 3 runs (193 to 199 atoms): 1,234 to 2,903 s each on 32 vCPUs (AMD EPYC).", "r²SCAN+rVV10 band edges and Berry phase of a crystal that repeats the film's middle in VASP, 3 runs (12 atoms): 71 to 102 s each on 32 vCPUs (Intel Xeon).", "tighter r²SCAN+rVV10 single point of a capacitor with spin in VASP (193 atoms): 4,981 s on 32 vCPUs (Intel Xeon)."]}